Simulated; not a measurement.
{"formula": "Tl3PaPu3S8", "space_group": "R-3m", "property": "effective masses", "method": {"name": "r²SCAN+rVV10 without spin–orbit coupling or phonons, as the bare bands' conductivity masses, averaged over each edge's carriers at 300 K", "program": "The DFT code and BoltzTraP2 26.3.1"}, "notes": ["A carrier's mass is the harmonic mean over directions.", "The distance to the next band is the least at one k-point, among the states within 0.1 eV of the edge.", "The moments are held in their order, which a real crystal may have lost at 300 K. Another order, even of nearly the same energy, can halve or double a heavy mass.", "Values are capped at 50 mₑ. A heavier mass is only rough, and the interpolation's noise can make it far too light.", "In reality an actinide's 5f bands are much changed by spin–orbit coupling and by correlation, which are left out, so the figures for any edge that is made of them are only a rough guide.", "The remaining notes are on the crystal's structure and ground state.", "Few compounds of Pa have been made, so a missing competing phase is likelier than usual.", "A partly filled 5f shell has several states in r²SCAN, and a calculation can end in one that is up to 0.1 eV per atom above the lowest, with another gap and another ranking of the magnetic orders.", "The ground state's moments on protactinium and plutonium are the spins alone, without the orbital moments that spin–orbit coupling brings. The real moments on protactinium and plutonium, and their order, may be quite different, or they may vanish.", "r²SCAN puts the filled 5f levels of protactinium and plutonium too high and the empty ones too low, so the real gap may be much wider than r²SCAN's.", "r²SCAN+rVV10 can choose the wrong magnetic order, or give one to a crystal that really has none."], "caution": "Some of these results are doubtful; see the notes after them.", "structure": {"cell": {"a": 8.19, "c": 22.161}, "sites": [["Tl", "9d", 0.5, 0, 0.5], ["Pa", "3a", 0, 0, 0], ["Pu", "9e", 0.5, 0, 0], ["S", "6c", 0, 0, 0.2671], ["S", "18h", 0.1615, 0.8385, 0.0661]], "relaxed_in": "r²SCAN+rVV10", "starting_structure": "a calculated one from the Alexandria database"}, "values": {"electron_mass_mₑ": 37, "electron_masses_by_direction_mₑ": {"in the ab plane": 25, "along c": "over 50"}, "electron_density_of_states_mass_mₑ": 16, "effective_density_of_conduction_states_at_300_K_per_cm3": 1.6e+21, "distance_to_the_next_conduction_band_of_its_spin_eV": 0.0, "hole_mass_mₑ": 12, "hole_masses_by_direction_mₑ": {"in the ab plane": 8.3, "along c": "over 50"}, "hole_density_of_states_mass_mₑ": 6.2, "effective_density_of_valence_states_at_300_K_per_cm3": 3.9e+20, "distance_to_the_next_valence_band_of_its_spin_eV": 0.55}, "ground_state": {"method": "r²SCAN+rVV10", "program": "dft", "energy_above_hull_meV_per_atom": 36, "magnetic_order": "antiferromagnetic", "kind_of_order_is_decided_in_this_method": false}, "notes_on_the_results": {"notes": ["Electrons: 24.9 mₑ in the ab plane and 980 along c, with a harmonic mean of 36.9. Their density-of-states mass, with all bands and valleys, is 16.1 mₑ. At the edge's own wavevector, the next band of its spin lies 0.04 eV higher. Among the states within 0.1 eV of the edge, that vertical distance falls to zero.", "Holes: 8.33 mₑ in the ab plane and 10000 along c, with a harmonic mean of 12.5. Their density-of-states mass, with all bands and valleys, is 6.22 mₑ. At the edge's own wavevector, the next band of its spin lies 0.60 eV lower. Among the states within 0.1 eV of the edge, that vertical distance falls to about 0.55 eV.", "The gap of these bands, 0.20 eV, is well under HSE06's, 1.81, so their edges may be other states than the real ones, or have other shapes.", "The magnetic cell is twice as large as the crystal's primitive cell. That folds the bands, so the next band can be the same one, brought from another wavevector.", "The remaining notes are on the crystal's structure and ground state.", "The magnetic order is undecided, since the lowest states are too close to rank with confidence.", "The ground state's band edges weren't searched for again with spin–orbit coupling, so its gap with that may be too wide."], "on_the_method": {"known_error": "We have no test on magnets or on bands as narrow as its electrons' and holes', whose masses depend strongly on the functional, and whose real carriers often hop as small polarons."}}, "run_times": {"this_property": ["r²SCAN+rVV10 single point with band energies, 5 runs (30 atoms, 49 k-points, spin-polarised): from 1.9 min (bands at 16 k-points) to 6.2 min (bands at 320 k-points) on 16 vCPUs, summing to 20 min.", "BoltzTraP2, band interpolation and Boltzmann transport (30 atoms, 16 bands, 76 irreducible k-points): 3 s on 4 vCPUs (Intel Xeon).", "Together these used 5.2 vCPU-hours."]}}